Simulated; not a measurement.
{"formula": "Ac2CdMnO6", "space_group": "C2/m", "property": "electric field gradients and quadrupole couplings", "method": {"name": "r²SCAN+U (U = 1.7 eV on Mn)", "program": "dft", "known_error": "In our tests on 74 crystals, none a known magnet or with a U, 83 quadrupole couplings lay typically 10% from the measured ones, but small ones can be far off, and in four salts with nearly degenerate d orbitals Fe's Mössbauer splittings were mostly 1.6 to 3 times too large."}, "notes": ["The gradients are for atoms at rest. Vzz is the tensor's principal value of largest size. A coupling is the size of eQVzz/h, for the isotope's tabulated quadrupole moment Q (Stone, IAEA, INDC(NDS)-0833, 2021). A site's number counts its element's sites in the structure's order.", "We haven't compared a gradient at Ac with measurement, so the known error doesn't cover it.", "The gradients are those of the magnetic state, whose order, uneven filling of the orbitals or slight distortion can give a site a gradient or an asymmetry that the structure's symmetry forbids. Where it makes a site's atoms differ, the largest is given. An NQR line leaves out the hyperfine field of that order, which would split it.", "The values leave out spin–orbit coupling.", "The remaining notes are on the crystal's structure and ground state.", "In our tests on oxides, the gap in r²SCAN with a U missed measured ones by 0.5 eV on average, and was about as often too wide as too narrow.", "r²SCAN+U can choose the wrong magnetic order, or give one to a crystal that really has none."], "caution": "Some of these results are doubtful; see the notes after them.", "structure": {"cell": {"a": 9.891, "b": 5.69, "c": 5.835, "beta": 124.79}, "sites": [["Cd", "2a", 0, 0, 0], ["Mn", "2d", 0, 0.5, 0.5], ["Ac", "4i", 0.2475, 0, 0.7395], ["O", "4i", 0.2721, 0, 0.1909], ["O", "8j", 0.0469, 0.265, 0.3207]], "relaxed_in": "r²SCAN+U (U = 1.7 eV on Mn)", "starting_structure": "a calculated one from the Alexandria database"}, "values": {"sites": {"Cd": {"Vzz_1e21_V_per_m2": -2.26, "asymmetry": 0.48}, "Mn": {"Vzz_1e21_V_per_m2": 0.51, "asymmetry": 0.6, "Vzz_axis": "towards a neighbouring O", "isotope": "55Mn", "quadrupole_coupling_size_MHz": 4.04, "highest_NQR_line_MHz": 1.14}, "Ac": {"Vzz_1e21_V_per_m2": 21.3, "asymmetry": 1.0}, "O1": {"Vzz_1e21_V_per_m2": 7.43, "asymmetry": 0.2, "isotope": "17O", "quadrupole_coupling_size_MHz": 4.6, "highest_NQR_line_MHz": 1.37}, "O2": {"Vzz_1e21_V_per_m2": 6.99, "asymmetry": 0.03, "isotope": "17O", "quadrupole_coupling_size_MHz": 4.33, "highest_NQR_line_MHz": 1.3}}}, "ground_state": {"method": "r²SCAN+U", "program": "dft", "energy_above_hull_meV_per_atom": 0, "magnetic_order": "antiferromagnetic"}, "notes_on_the_results": {"notes": ["By Löwdin's projections, Mn's d orbitals hold 4.97 electrons, and dxy + dx²−y² − (dxz + dyz)/2 − dz² is 0.00, with z along the axis of Vzz. These counts move charge from anions to cations, so they compare only between sites with like neighbours, and to about 0.03 electron. A positive imbalance makes Vzz more positive, but uneven p orbitals, which aren't counted, often outweigh it.", "Where the asymmetry is near 1, Vzz's sign and axis say little."]}, "run_times": {"this_property": ["r²SCAN+U single point with electric field gradients (20 atoms, 168 k-points, spin-polarised): 1.9 min on 16 vCPUs (Intel Xeon).", "r²SCAN+U single point (20 atoms, 168 k-points, spin-polarised): 2.0 min on 16 vCPUs (Intel Xeon).", "Together these used 63 vCPU-minutes."]}}